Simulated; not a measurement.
{"formula": "MgIn5", "space_group": "P-6m2", "property": "relaxed structure and formation energy", "method": {"name": "r²SCAN", "program": "dft", "known_error": "On alloys and other crystals with few anions or none in our tests, it missed measured formation enthalpies by 0.05 eV per atom and volumes by 1.5% on average. Its competing phases and elements may have used any of our builds. Put on one zero, their energies agreed within 0.13 meV per atom in nine of ten, but about one magnetic run in fifty ended in another state."}, "notes": ["A learned potential took the relaxation's first steps, and DFT finished it. No distortion of lower symmetry was looked for, except any that an order of spins or orbitals brings, so the crystal may be unstable against one.", "The hull is built from a list of measured and predicted phases of these elements, in the same method. Most of those were relaxed by a learned potential and then loosely by DFT, which in a few left the potential's cell as it was.", "The states at the Fermi level are averaged over about 0.1 eV.", "A label such as In1 counts that element's sites, in the structure's order.", "The formation energy is relative to hcp Mg and tetragonal In.", "The relaxed crystal is itself among the listed phases, one from the Materials Project."], "values": {"formation_energy_eV_per_atom": -0.01, "energy_above_hull_meV_per_atom": 54, "cohesive_energy_eV_per_atom": 2.29, "band_gap_eV": 0.0, "states_at_fermi_level_per_eV_per_atom": 0.44, "unenhanced_sommerfeld_coefficient_mJ_per_K2_per_mol_of_atoms": 1.03, "density_g_per_cm3": 6.5, "volume_Å3_per_atom": 25.46, "magnetic_order": "none", "dimensions_of_bonding": 3, "is_polar": false, "nearest_neighbours_Å": {"Mg–In": 3.12, "In–In": 3.29}, "neighbours": {"Mg": "6 In at 3.12 Å and 6 Mg at 3.34 Å [anticuboctahedron]", "In1": "12 In (6 at 3.34 and 6 at 3.38 Å) [anticuboctahedron]", "In2": "12 In (3 at 3.29, 6 at 3.34 and 3 at 3.38 Å) [anticuboctahedron]", "In3": "3 Mg at 3.12 Å and 9 In (3 at 3.29 and 6 at 3.34 Å) [anticuboctahedron]"}, "lowest_mixture_of_other_formulas": [{"formula": "Mg2In5", "space_group": "P4/mbm", "share_of_atoms": 0.583, "formation_energy_eV_per_atom": -0.096, "structure_is_by_analogy": true}, {"formula": "In", "space_group": "Cmce", "share_of_atoms": 0.417, "formation_energy_eV_per_atom": -0.019, "lies_below_the_elements_reference": true, "structure_is_by_analogy": true}], "energy_above_that_mixture_meV_per_atom": 54}, "structure": {"cell": {"a": 3.341, "c": 15.8}, "sites": [["Mg", "1a", 0, 0, 0], ["In", "1d", "1/3", "2/3", 0.5], ["In", "2g", 0, 0, 0.3244], ["In", "2h", "1/3", "2/3", 0.1554]], "relaxed_in": "r²SCAN", "before_relaxation": {"source": "a calculated one from the Materials Project", "space_group": "P-6m2", "cell": {"a": 3.299, "c": 16.175}, "sites": [["Mg", "1a", 0, 0, 0], ["In", "1d", "1/3", "2/3", 0.5], ["In", "2g", 0, 0, 0.3228], ["In", "2h", "1/3", "2/3", 0.1554]]}}, "notes_on_the_results": {"notes": ["Another structure of this formula, one from Alexandria in space group Cmmm, lies 25 meV per atom below the crystal. That structure has a formation energy of −0.036 eV per atom and 25.0 Å³ per atom, and is listed with 6 atoms in its primitive cell. On its own mesh of k-points, that structure's gap is zero in r²SCAN.", "No moments survive from a start with parallel spins."]}, "run_times": {"relaxation_and_ground_state": ["The learned potential PET-MAD, first guess at the structure, which DFT may not use (6 atoms): 9 s on 4 vCPUs (Intel Xeon).", "r²SCAN single point, 3 runs (6 atoms): from 3 s (363 k-points, light settings) to 10 s (363 k-points, spin-polarised, light settings) on 4 vCPUs, summing to 22 s.", "r²SCAN relaxation, 2 runs (6 atoms): 19 s (900 k-points, 5 steps) and 27 s (363 k-points, 7 steps) on 4 vCPUs.", "r²SCAN single point with band energies (6 atoms, 432 k-points, bands at 150 k-points): 16 s on 4 vCPUs (Intel Xeon 6975P-C).", "Together these used 6.2 vCPU-minutes."]}}